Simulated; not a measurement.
{"formula": "Ti2NiRh2", "space_group": "Cmc2_1", "property": "optical response and colour of a metal", "method": {"name": "r²SCAN", "program": "dft", "known_error": "In our tests on 21 metals, its reflectance near 633 nm missed the measured one by 4 percentage points in the median, but by 19 to 28 in copper, TiN and AuAl₂, and in an earlier test by 38 in VN."}, "notes": ["The spectrum is that of independent particles, without local fields or spin–orbit coupling. The free electrons' damping isn't calculated, but taken as 0.1 eV. The transitions between bands are smeared by 0.1 eV, and their lifetimes, which would smooth peaks and dips, are left out.", "A reflectance is a flat surface's at normal incidence, and the colour is that of its mirror reflection in daylight. They and ε are means over polarisations. The film is free-standing and has that mean ε, and the sunlight is AM1.5G. The sphere is far smaller than the wavelength, and a value for a range is a mean over photon energy. The dip is the lowest clear local minimum from 390 to 750 nm, and its place is only rough.", "The lowest plasmon is taken as the first energy at which ε₁ rises through zero with an ε₂ under 2, or under 5 if that zero is sharp. The strongest peak of energy loss can lie far higher. Over 8 eV ε₁ often grazes zero, so the plasmon can be many eV wide, and another zero could have counted. Its energy hasn't been tested against measurement."], "structure": {"cell": {"a": 4.146, "b": 13.095, "c": 5.179}, "sites": [["Ti", "4a", 0, 0.0796, 0], ["Ti", "4a", 0, 0.293, 0.1834], ["Ni", "4a", 0, 0.1143, 0.4863], ["Rh", "4a", 0, 0.3163, 0.6742], ["Rh", "4a", 0, 0.4816, 0.2771]], "relaxed_in": "r²SCAN", "starting_structure": "a calculated one from the Alexandria database"}, "values": {"unscreened_plasma_energy_of_free_electrons_eV": 2.09, "least_unscreened_plasma_energy_over_polarisations_eV": 1.9, "polarisation_of_plasmon_and_onset": "along a", "lowest_plasmon_eV": 12.56, "interband_onset_eV": null, "reflectance_percent": {"450 nm": 57, "550 nm": 57, "633 nm": 56, "650 nm": 56}, "permittivity_at_633_nm": {"ε1": 7.6, "ε2": 29}, "dip_in_reflectance": {"wavelength_nm": 620, "reflectance_percent": 56}, "interband_ε2": {"0.5 eV": 65, "0.75 eV": 61, "1 eV": 45, "1.25 eV": 44, "1.5 eV": 39, "2 eV": 29, "3 eV": 25, "5 eV": 10}, "colour_CIELAB": {"L*": 80, "a*": 0, "b*": 0, "C*": 0}, "sunlight_absorbed_by_an_opaque_piece_percent": 40, "daylight_through_a_10_nm_film_percent": 15, "width_of_hyperbolic_range_eV": 0.0, "absorption_of_a_small_sphere_in_water_um2_per_um3": {"400 to 700 nm": 8.9, "700 to 1350 nm": 3.4}, "mean_interband_ε2_from_800_to_2500_nm": 50}, "ground_state": {"method": "r²SCAN", "program": "dft", "energy_above_hull_meV_per_atom": 114, "magnetic_order": "none"}, "notes_on_the_results": {"notes": ["The free electrons' plasma energy is 2.09 eV (2.3 along a, 2.0 along b and 1.9 along c). The plasmon is given for light polarised along a, where the crystal conducts best. That polarisation's ε₁ first rises through zero at 0.30 eV, but with an ε₂ of 119 that is too damped to count as a plasmon. The lowest zero that is sharp, or has little loss, is the plasmon at 12.56 eV.", "For light polarised along a, the ε₂ of the transitions between bands is already over 1 at 0.3 eV, the lowest energy that is looked at, so no onset is given. A clear window, in which it stays under 1 just above the plasmon, is looked for only where the plasmon lies under 5 eV.", "The absorption of a small sphere of it in water has no strong, clear peak between 0.5 and 5 eV, but rises to 46 μm² per μm³ by 5 eV. The sphere's plasmon needs ε₁ near −3.5 and a small ε₂.", "From 2.82 eV to 3.26 eV, ε₁ is negative for one polarisation and positive for another, and that is the widest of several such stretches. But to count as hyperbolic it has to be larger in size than ε₂ in both, and no such range is 0.05 eV wide. Within that stretch it comes nearest at 3.14 eV, where ε is 2.1 + 29i along a, −2.6 + 24i along b and 2.7 + 26i along c."]}, "run_times": {"this_property": ["r²SCAN single point with independent-particle optics (10 atoms, 480 k-points, 240-point k-mesh for the optics, 171 bands, k·p interpolation between the k-points): 5.1 min on 4 vCPUs (Intel Xeon)."]}}